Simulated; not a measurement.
{"material": "SrHf₀.₇₅Ge₀.₂₅O₃/AgTaO₃ on PrScO₃(001)", "family": "junctions of perovskite oxides", "design": {"substrate": "PrScO3", "face": "001", "first": "SrHf0.75Ge0.25O3", "second": "AgTaO3"}, "junction": "SrHf₀.₇₅Ge₀.₂₅O₃/AgTaO₃ on PrScO₃(001)", "structure": "perovskite", "substrate": "PrScO₃", "face": "(001)", "method": {"program": "dft", "version": "0.2.0 for most permittivities and relaxations of superlattices", "settings": "PAW at 520 eV. Each layer is relaxed in r²SCAN as a strained bulk crystal. Its band edges are those of a dielectric-dependent hybrid, which is PBE0 with its share of exact exchange set once to the inverse of the layer's electronic permittivity in r²SCAN. r²SCAN adds the shifts from a finer k-mesh and from spin–orbit coupling. The potentials at the atoms of an r²SCAN superlattice line up the two layers, whose middles are held while the interfaces relax, and the barriers are the mean of its two interfaces'."}, "check_against_measurements": {"summary": "The barrier for holes was compared with five measured junctions (Schafranek et al., 2011; Treske et al., 2015; Baniecki et al., 2017; Kim et al., 2019; Hoffmann et al., 2026), which are too few for a verdict. Two of the five are photoemission values that their authors think 0.3 and 0.4 eV too small, and two more junctions were left out since laboratories disagree. Its mean error was 0.58 eV in a value, more than the measured values' mean size of 0.34 eV, and 0.43 eV in a change between two junctions, which beats predicting no change (0.73 eV) only through one of the five. Two barriers calculated as 1.1 eV were measured as 0.16 and 0.30 eV, and one calculated as −0.54 eV as 0.15 eV. HSE06, which hadn't been chosen beforehand, did better on the same five, with 0.37 eV in a value and 0.16 eV in a change. The barrier for electrons did worse than predicting no change, with a mean error of 1.2 eV on six junctions, whose values were derived from valence offsets and gaps, or from tunnelling fits that their authors call underestimates (Kim et al., 2017 and 2019; Cho et al., 2021). Alloys and the gaps are unchecked.", "properties": {"barrier for holes": {"bar": "missed, with too few cases, an error in a change of 0.43 eV, against a bar of 0.35 and 0.73 for predicting no change, and an error in a value of 0.58 eV, against a bar of 0.17", "least_change_taken_as_resolved": "0.75 eV"}}, "failed": {"barrier for electrons": "an error in a change of 0.83 eV, against a bar of 0.13 and 0.27 for predicting no change"}}, "warnings": "An alloy is one small ordered cell, the interfaces are undoped, and the atoms don't vibrate. Whether a layer could be grown, or would relax its strain, separate or take another structure, is untested. Each bulk layer keeps a centre of inversion, so a ferroelectric is calculated unpolarised. The superlattice's free planes can polarise. In five junctions with a titanate, barring their moves in the plane changed the r²SCAN line-up by up to 0.05 eV. Relaxed in the DFT code's r²SCAN, eleven alloys' lattice constants lay from 0.1% below to 0.8% above the interpolated ones, so an alloy's strains can be out by that much. Two B cations in equal amounts are in rock-salt order, whose gap may be far from a random alloy's. The layers share an AO plane at one interface and a BO₂ plane at the other, and the barriers are the mean of the two. Those planes leave no charge even where the cations' valences differ, so any electron gas is left out.", "definitions": "The barrier for electrons is the second layer's conduction edge less the first's, and that for holes is the first's valence edge less the second's. Of the four methods, the last is the result, and the only one that the check against measurements speaks of. The substrate only sets the lattice in the plane. Strain is positive under tension, against a lattice that in an alloy is interpolated linearly between calculated ones.", "barriers_from_the_first_layer_into_the_second_eV": {"r²SCAN": {"electrons": -2.115, "holes": -0.384}, "HSE06": {"electrons": -2.124, "holes": -0.388}, "dielectric-dependent hybrid": {"electrons": -2.328, "holes": -0.848}, "that hybrid with spin–orbit coupling": {"electrons": -2.337, "holes": -0.934}}, "calculated_alignment": "straddling (type I)", "layers": [{"material": "SrHf₀.₇₅Ge₀.₂₅O₃", "is_an_ordered_model_of_an_alloy": true, "strains_along_the_cell_vectors_in_the_plane_percent": [0.51, 0.51], "principal_strains_in_the_plane_percent": [0.51, 0.51], "strain_along_the_growth_percent": 0.29, "mean_bonds_A": {"Hf–O": 2.074, "Ge–O": 1.939}, "mean_B_O_B_angles_degrees": {"in the plane": 163.6, "across the plane": 166.4}, "electronic_permittivity_r2scan": 4.08, "share_of_exact_exchange": 0.245, "orbitals_of_the_edges_r2scan": {"valence": {"O 2p": 0.996}, "conduction": {"O 2s": 0.215, "O 2p": 0.131, "Hf 6s": 0.103, "Hf 5d": 0.177, "Ge 4s": 0.292, "Sr 4s": 0.009, "Sr 5s": 0.07}}, "gap_eV": {"r²SCAN": 4.714, "HSE06": 5.756, "dielectric-dependent hybrid": 6.451, "that hybrid with spin–orbit coupling": 6.444}, "structure_before_relaxing_A": {"symbols": ["O", "O", "O", "O", "O", "O", "O", "O", "O", "O", "O", "O", "Hf", "Hf", "Hf", "Ge", "Sr", "Sr", "Sr", "Sr"], "cell": [[5.708, 0.0, 0.0], [0.0, 5.708, 0.0], [0.0, 0.0, 8.007491]], "positions": [[1.2843, 1.5697, -0.20017], [4.1383, 1.2843, 0.20017], [1.5697, 4.4237, -0.20017], [4.4237, 4.1383, 0.20017], [0.285424, 0.0, 2.001873], [2.568576, 2.854, 2.001873], [1.2843, 1.5697, 4.203916], [4.1383, 1.2843, 3.803575], [1.5697, 4.4237, 4.203916], [4.4237, 4.1383, 3.803575], [-0.285424, 0.0, 6.005618], [3.139424, 2.854, 6.005618], [0.0, 0.0, 0.0], [2.854, 2.854, 0.0], [0.0, 0.0, 4.003745], [2.854, 2.854, 4.003745], [2.854, 0.0, 2.001873], [0.0, 2.854, 2.001873], [2.854, 0.0, 6.005618], [0.0, 2.854, 6.005618]]}, "structure_after_relaxing_A": {"symbols": ["O", "O", "O", "O", "O", "O", "O", "O", "O", "O", "O", "O", "Hf", "Hf", "Hf", "Ge", "Sr", "Sr", "Sr", "Sr"], "cell": [[5.708, 0.0, 0.0], [0.0, 5.708, 0.0], [-0.001897, -0.018837, 8.055482]], "positions": [[1.135495, 1.703786, 7.840061], [3.975597, 1.12687, 0.041134], [1.730506, 4.562293, 8.014348], [4.570608, 3.985376, 0.215421], [0.201136, 0.161712, 2.024646], [2.668172, 2.733466, 2.1138], [1.509512, 1.445996, 4.239719], [4.253731, 1.504752, 3.988552], [1.452372, 4.184411, 4.06693], [4.196591, 4.243167, 3.815764], [5.504966, -0.180549, 6.030836], [3.037931, 2.955697, 5.941683], [0.0, -0.0, 0.0], [2.854, 2.854, 0.0], [-0.000949, -0.009419, 4.027741], [2.853051, 2.844581, 4.027741], [2.84473, -0.016325, 2.078573], [0.026678, 2.80704, 2.105232], [2.861373, -0.002512, 5.97691], [-0.028575, 2.882122, 5.95025]]}}, {"material": "AgTaO₃", "is_an_ordered_model_of_an_alloy": false, "strains_along_the_cell_vectors_in_the_plane_percent": [2.77, 2.77], "principal_strains_in_the_plane_percent": [2.77, 2.77], "strain_along_the_growth_percent": -1.22, "mean_bonds_A": {"Ta–O": 2.01}, "mean_B_O_B_angles_degrees": {"in the plane": 167.2, "across the plane": 160.0}, "electronic_permittivity_r2scan": 5.95, "share_of_exact_exchange": 0.168, "orbitals_of_the_edges_r2scan": {"valence": {"O 2p": 0.632, "Ag 4d": 0.368}, "conduction": {"Ta 5d": 0.999}}, "gap_eV": {"r²SCAN": 2.214, "HSE06": 3.244, "dielectric-dependent hybrid": 3.276, "that hybrid with spin–orbit coupling": 3.173}, "structure_before_relaxing_A": {"symbols": ["O", "O", "O", "O", "O", "O", "O", "O", "O", "O", "O", "O", "Ta", "Ta", "Ta", "Ta", "Ag", "Ag", "Ag", "Ag"], "cell": [[5.708, 0.0, 0.0], [0.0, 5.708, 0.0], [0.0, 0.0, 7.726166]], "positions": [[1.2843, 1.5697, -0.193167], [4.1383, 1.2843, 0.193167], [1.5697, 4.4237, -0.193167], [4.4237, 4.1383, 0.193167], [0.28538, 0.0, 1.931542], [2.56862, 2.854, 1.931542], [1.2843, 1.5697, 4.056251], [4.1383, 1.2843, 3.669916], [1.5697, 4.4237, 4.056251], [4.4237, 4.1383, 3.669916], [-0.28538, 0.0, 5.794625], [3.13938, 2.854, 5.794625], [0.0, 0.0, 0.0], [2.854, 2.854, 0.0], [0.0, 0.0, 3.863083], [2.854, 2.854, 3.863083], [2.854, 0.0, 1.931542], [0.0, 2.854, 1.931542], [2.854, 0.0, 5.794625], [0.0, 2.854, 5.794625]]}, "structure_after_relaxing_A": {"symbols": ["O", "O", "O", "O", "O", "O", "O", "O", "O", "O", "O", "O", "Ta", "Ta", "Ta", "Ta", "Ag", "Ag", "Ag", "Ag"], "cell": [[5.708, 0.0, 0.0], [0.0, 5.708, 0.0], [0.0, 0.0, 7.757847]], "positions": [[1.426796, 1.42719, 7.531257], [4.280796, 1.42681, 0.22659], [1.427204, 4.28119, 7.531257], [4.281204, 4.28081, 0.22659], [0.341435, 9.6e-05, 1.939462], [2.512565, 2.854096, 1.939462], [1.426796, 1.42719, 4.105514], [4.280796, 1.42681, 3.652333], [1.427204, 4.28119, 4.105514], [4.281204, 4.28081, 3.652333], [5.366565, -9.6e-05, 5.818385], [3.195435, 2.853904, 5.818385], [0.0, 0.0, 0.0], [2.854, 2.854, 0.0], [0.0, 0.0, 3.878923], [2.854, 2.854, 3.878923], [2.879116, -3.2e-05, 1.939462], [-0.025116, 2.853968, 1.939462], [2.828884, 3.2e-05, 5.818385], [0.025116, 2.854032, 5.818385]]}}], "superlattice": {"thicknesses_A": {"AgTaO₃": 21.3, "SrHf₀.₇₅Ge₀.₂₅O₃": 26.2}, "atoms_held": [1, 3, 6, 8, 11, 14, 17, 20, 23, 26, 29, 31, 34, 36, 39, 42, 45, 48, 51, 53, 56, 59, 63, 66, 70, 73, 76, 79, 82, 85, 89, 92, 95, 98, 102, 105, 108, 111, 115, 118], "structure_before_relaxing_A": {"symbols": ["O", "O", "O", "O", "O", "O", "O", "O", "O", "O", "O", "O", "O", "O", "O", "O", "O", "O", "O", "O", "O", "O", "O", "O", "O", "O", "O", "O", "O", "O", "O", "O", "O", "Ta", "Ta", "Ta", "Ta", "Ta", "Ta", "Ta", "Ta", "Ta", "Ta", "Ta", "Ag", "Ag", "Ag", "Ag", "Ag", "Ag", "Ag", "Ag", "Ag", "Ag", "Ag", "O", "O", "O", "O", "O", "O", "O", "O", "O", "O", "O", "O", "O", "O", "O", "O", "O", "O", "O", "O", "O", "O", "O", "O", "O", "O", "O", "O", "O", "O", "O", "O", "O", "O", "O", "O", "O", "O", "O", "Hf", "Hf", "Hf", "Hf", "Hf", "Hf", "Hf", "Hf", "Hf", "Hf", "Ge", "Ge", "Ge", "Sr", "Sr", "Sr", "Sr", "Sr", "Sr", "Sr", "Sr", "Sr", "Sr", "Sr", "Sr", "Sr"], "cell": [[5.708, 0.0, 0.0], [0.0, 5.708, 0.0], [-0.006165, -0.06122, 47.514396]], "positions": [[1.420631, 1.36597, 47.287806], [1.426796, 1.42719, 7.531257], [1.426796, 1.42719, 15.289104], [4.280796, 1.42681, 7.984437], [4.280796, 1.42681, 15.742284], [1.421039, 4.21997, 47.287806], [1.427204, 4.28119, 7.531257], [1.427204, 4.28119, 15.289104], [4.281204, 4.28081, 7.984437], [4.281204, 4.28081, 15.742284], [0.341435, 9.6e-05, 1.939462], [0.341435, 9.6e-05, 9.697309], [0.341435, 9.6e-05, 17.455156], [2.512565, 2.854096, 1.939462], [2.512565, 2.854096, 9.697309], [2.512565, 2.854096, 17.455156], [1.426796, 1.42719, 4.105514], [1.426796, 1.42719, 11.863361], [1.426796, 1.42719, 19.621208], [4.280796, 1.42681, 3.652333], [4.280796, 1.42681, 11.41018], [4.280796, 1.42681, 19.168027], [1.427204, 4.28119, 4.105514], [1.427204, 4.28119, 11.863361], [1.427204, 4.28119, 19.621208], [4.281204, 4.28081, 3.652333], [4.281204, 4.28081, 11.41018], [4.281204, 4.28081, 19.168027], [5.366565, -9.6e-05, 5.818385], [5.366565, -9.6e-05, 13.576232], [3.195435, 2.853904, 5.818385], [3.195435, 2.853904, 13.576232], [3.195435, 2.853904, 21.334079], [0.0, 0.0, 0.0], [0.0, 0.0, 7.757847], [0.0, 0.0, 15.515694], [2.854, 2.854, 7.757847], [2.854, 2.854, 15.515694], [0.0, 0.0, 3.878923], [0.0, 0.0, 11.63677], [0.0, 0.0, 19.394617], [2.854, 2.854, 3.878923], [2.854, 2.854, 11.63677], [2.854, 2.854, 19.394617], [2.879116, -3.2e-05, 1.939462], [2.879116, -3.2e-05, 9.697309], [2.879116, -3.2e-05, 17.455156], [5.682884, 2.853968, 1.939462], [5.682884, 2.853968, 9.697309], [5.682884, 2.853968, 17.455156], [2.828884, 3.2e-05, 5.818385], [2.828884, 3.2e-05, 13.576232], [0.025116, 2.854032, 5.818385], [0.025116, 2.854032, 13.576232], [0.025116, 2.854032, 21.334079], [1.136918, 1.717914, 23.132529], [1.135021, 1.699077, 31.188011], [1.133124, 1.68024, 39.243493], [3.975123, 1.122161, 23.389084], [3.973226, 1.103324, 31.444566], [3.971329, 1.084487, 39.500048], [3.975597, 1.12687, 0.041134], [1.731929, 4.576421, 23.306816], [1.730032, 4.557584, 31.362298], [1.728135, 4.538747, 39.41778], [4.570134, 3.980667, 23.563371], [4.568237, 3.96183, 31.618853], [4.56634, 3.942993, 39.674335], [4.570608, 3.985376, 0.215421], [0.200662, 0.157003, 25.372596], [0.198765, 0.138166, 33.428078], [0.196868, 0.119329, 41.48356], [2.667698, 2.728757, 25.46175], [2.665801, 2.70992, 33.517232], [2.663904, 2.691083, 41.572714], [1.509038, 1.441287, 27.587669], [1.507141, 1.42245, 35.643151], [1.505244, 1.403613, 43.698633], [4.253257, 1.500043, 27.336502], [4.25136, 1.481206, 35.391984], [4.249463, 1.462369, 43.447466], [1.451898, 4.179702, 27.41488], [1.450001, 4.160865, 35.470362], [1.448104, 4.142028, 43.525844], [4.196117, 4.238458, 27.163714], [4.19422, 4.219621, 35.219196], [4.192323, 4.200784, 43.274678], [5.506389, 5.541579, 21.323304], [5.504492, 5.522742, 29.378786], [5.502595, 5.503905, 37.434268], [5.500698, 5.485068, 45.48975], [3.037457, 2.950988, 29.289633], [3.03556, 2.932151, 37.345115], [3.033663, 2.913314, 45.400597], [-0.000474, -0.004709, 23.34795], [-0.002371, -0.023546, 31.403432], [-0.004268, -0.042383, 39.458914], [2.853526, 2.849291, 23.34795], [2.851629, 2.830454, 31.403432], [2.849732, 2.811617, 39.458914], [2.854, 2.854, -0.0], [-0.001423, -0.014128, 27.375691], [-0.00332, -0.032965, 35.431173], [-0.005217, -0.051802, 43.486655], [2.852577, 2.839872, 27.375691], [2.85068, 2.821035, 35.431173], [2.848783, 2.802198, 43.486655], [2.844256, -0.021034, 25.426523], [2.842359, -0.039871, 33.482005], [2.840462, 5.649292, 41.537487], [0.026204, 2.802331, 25.453182], [0.024307, 2.783494, 33.508664], [0.02241, 2.764657, 41.564146], [2.862796, 0.011616, 21.269378], [2.860899, -0.007221, 29.32486], [2.859002, -0.026058, 37.380342], [2.857105, -0.044895, 45.435824], [5.678951, 2.877413, 29.2982], [5.677054, 2.858576, 37.353682], [5.675157, 2.839739, 45.409164]]}, "structure_after_relaxing_A": {"symbols": ["O", "O", "O", "O", "O", "O", "O", "O", "O", "O", "O", "O", "O", "O", "O", "O", "O", "O", "O", "O", "O", "O", "O", "O", "O", "O", "O", "O", "O", "O", "O", "O", "O", "Ta", "Ta", "Ta", "Ta", "Ta", "Ta", "Ta", "Ta", "Ta", "Ta", "Ta", "Ag", "Ag", "Ag", "Ag", "Ag", "Ag", "Ag", "Ag", "Ag", "Ag", "Ag", "O", "O", "O", "O", "O", "O", "O", "O", "O", "O", "O", "O", "O", "O", "O", "O", "O", "O", "O", "O", "O", "O", "O", "O", "O", "O", "O", "O", "O", "O", "O", "O", "O", "O", "O", "O", "O", "O", "O", "Hf", "Hf", "Hf", "Hf", "Hf", "Hf", "Hf", "Hf", "Hf", "Hf", "Ge", "Ge", "Ge", "Sr", "Sr", "Sr", "Sr", "Sr", "Sr", "Sr", "Sr", "Sr", "Sr", "Sr", "Sr", "Sr"], "cell": [[5.708, 0.0, 0.0], [0.0, 5.708, 0.0], [-0.006165, -0.06122, 47.514396]], "positions": [[1.287187, 1.37384, 47.133964], [1.426796, 1.42719, 7.531257], [1.472213, 1.362648, 15.251859], [4.280796, 1.42681, 7.984437], [4.33989, 1.488661, 15.736247], [1.510758, 4.312356, 47.176085], [1.427204, 4.28119, 7.531257], [1.356678, 4.211003, 15.29729], [4.281204, 4.28081, 7.984437], [4.201024, 4.347091, 15.754256], [0.351016, 0.024554, 1.93673], [0.341435, 9.6e-05, 9.697309], [0.357662, 0.010491, 17.437715], [2.469474, 2.802868, 1.973715], [2.512565, 2.854096, 9.697309], [2.513563, 2.759611, 17.444552], [1.537131, 1.334967, 4.14178], [1.426796, 1.42719, 11.863361], [1.345667, 1.487633, 19.673288], [4.404984, 1.535333, 3.645482], [4.280796, 1.42681, 11.41018], [4.178209, 1.290541, 19.246672], [1.36792, 4.218923, 4.110455], [1.427204, 4.28119, 11.863361], [1.576455, 4.396705, 19.570502], [4.22057, 4.374595, 3.621374], [4.281204, 4.28081, 11.41018], [4.355727, 4.193746, 19.091926], [5.354923, 0.010138, 5.816215], [5.366565, -9.6e-05, 13.576232], [3.185042, 2.874709, 5.81737], [3.195435, 2.853904, 13.576232], [3.185479, 2.891136, 21.300812], [0.034316, -0.036884, 0.012905], [0.0, -0.0, 7.757847], [-0.173254, 0.005281, 15.534562], [2.854, 2.854, 7.757847], [2.682123, 2.836116, 15.48617], [0.195632, 0.003329, 3.923007], [0.0, 0.0, 11.63677], [0.006801, 0.141033, 19.37824], [3.045794, 2.876632, 3.834436], [2.854, 2.854, 11.63677], [2.882121, 3.010804, 19.384152], [2.951127, 0.021285, 1.937353], [2.879116, -3.2e-05, 9.697309], [2.814001, 0.035485, 17.411193], [5.750922, 2.84081, 1.905131], [5.682884, 2.853968, 9.697309], [5.672571, 2.896134, 17.424269], [2.891, 0.004092, 5.85504], [2.828884, 3.2e-05, 13.576232], [0.06601, 2.840485, 5.818406], [0.025116, 2.854032, 13.576232], [0.002329, 2.945754, 21.500525], [1.20875, 1.676082, 23.085327], [1.135021, 1.699077, 31.188011], [1.133616, 1.67327, 39.25525], [4.020701, 1.167633, 23.494565], [3.973226, 1.103324, 31.444566], [3.98062, 1.084619, 39.531635], [4.163987, 1.16494, 0.034172], [1.735281, 4.58511, 23.307285], [1.730032, 4.557584, 31.362298], [1.733901, 4.535694, 39.394548], [4.497776, 4.088851, 23.737115], [4.568237, 3.96183, 31.618853], [4.566925, 3.93551, 39.674038], [4.505142, 4.07663, 0.102613], [0.267402, 0.180642, 25.368248], [0.198765, 0.138166, 33.428078], [0.227396, 0.050181, 41.496794], [2.621918, 2.730029, 25.493308], [2.665801, 2.70992, 33.517232], [2.638098, 2.725877, 41.578491], [1.499895, 1.453137, 27.624052], [1.507141, 1.42245, 35.643151], [1.493678, 1.390409, 43.691048], [4.24414, 1.486185, 27.323505], [4.25136, 1.481206, 35.391984], [4.236352, 1.413003, 43.373951], [1.466315, 4.190996, 27.445512], [1.450001, 4.160865, 35.470362], [1.468839, 4.135553, 43.606769], [4.215686, 4.223586, 27.162275], [4.19422, 4.219621, 35.219196], [4.217308, 4.160684, 43.293468], [5.423195, 5.498169, 21.266367], [5.497754, 5.529173, 29.377895], [5.502595, 5.503905, 37.434268], [5.436098, 5.53645, 45.527251], [3.055194, 2.9479, 29.296137], [3.03556, 2.932151, 37.345115], [3.10129, 2.802594, 45.38018], [0.004763, -0.003356, 23.342892], [-0.002371, -0.023546, 31.403432], [-0.000147, -0.053269, 39.464723], [2.873794, 2.874345, 23.420502], [2.851629, 2.830454, 31.403432], [2.847689, 2.808747, 39.459556], [2.857571, 2.825953, -0.035757], [0.010303, -0.015842, 27.372299], [-0.00332, -0.032965, 35.431173], [-0.00316, -0.071661, 43.502093], [2.849446, 2.83599, 27.394179], [2.85068, 2.821035, 35.431173], [2.861063, 2.775781, 43.486518], [2.865934, -0.034894, 25.439474], [2.842359, -0.039871, 33.482005], [2.845916, 5.620711, 41.545132], [0.018099, 2.78847, 25.472817], [0.024307, 2.783494, 33.508664], [0.018228, 2.745399, 41.567149], [2.842923, 0.160443, 21.398461], [2.865162, -0.005224, 29.327628], [2.859002, -0.026058, 37.380342], [2.861044, -0.0506, 45.429519], [5.678232, 2.879592, 29.302414], [5.677054, 2.858576, 37.353682], [5.709983, 2.82019, 45.433285]]}}, "run_times": ["r²SCAN relaxation of a strained layer in the DFT code, 4 runs (20 atoms): 21 to 152 s each on 16 vCPUs (AMD EPYC, Intel Xeon).", "r²SCAN bands and permittivity of a strained layer in the DFT code, 2 runs (20 atoms): 118 to 317 s each on 16 vCPUs (AMD EPYC, Intel Xeon).", "r²SCAN, HSE06, dielectric-dependent hybrid and spin–orbit levels of a strained layer in the DFT code, 2 runs (20 atoms): 105 to 385 s each on 16 vCPUs (AMD EPYC, Intel Xeon).", "r²SCAN relaxation of the superlattice (120 atoms): 264 s on 16 vCPUs (AMD EPYC)."]}